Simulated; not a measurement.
{"formula": "K2AgAsI6", "space_group": "R3", "property": "relaxed structure and formation energy", "method": {"name": "r²SCAN+rVV10", "program": "our DFT code"}, "notes": ["A learned potential took the relaxation's first steps, and DFT finished it. No distortion of lower symmetry was looked for, except any that an order of spins or orbitals brings, so the crystal may be unstable against one.", "The values with spin–orbit coupling rest on a further run, with no atom moved. All the others leave it out. In our tests on six compounds, our DFT code and VASP differed by 0.01 eV per atom on average in the coupling's effect on the formation energy.", "The hull is built from a list of measured and predicted phases of these elements, in the same method. Most of those were relaxed by a learned potential and then loosely by DFT, which in a few left the potential's cell as it was.", "In our tests the cohesive energies of 22 transition metals missed by 0.4 eV per atom on average, and a compound carries its elements' errors in proportion.", "A label such as K1 counts that element's sites, in the structure's order.", "The formation energy is relative to bcc K, fcc Ag, grey As and solid I₂.", "Our list of phases has no other structure of this formula, so none was compared.", "r²SCAN+rVV10 puts Cu's and Ag's filled d levels too high, so such a compound's gap is typically 1 to 2 eV too narrow, and can close.", "With spin–orbit coupling a gap in r²SCAN+rVV10 is usually too narrow, so it needn't be nearer the real one than the gap without."], "caution": "Some of these results are doubtful; see the notes after them.", "structure": {"cell": {"a": 8.318, "c": 19.296}, "sites": [["K", "3a", 0, 0, 0], ["K", "3a", 0, 0, 0.4801], ["Ag", "3a", 0, 0, 0.2035], ["As", "3a", 0, 0, 0.7532], ["I", "9b", 0.0291, 0.61, 0.5197], ["I", "9b", 0.0963, 0.3538, 0.3448]], "relaxed_in": "r²SCAN+rVV10", "before_relaxation": {"source": "a calculated one from the Alexandria database", "space_group": "R3", "cell": {"a": 8.39, "c": 21.655}, "sites": [["K", "3a", 0, 0, 0], ["K", "3a", 0, 0, 0.4912], ["Ag", "3a", 0, 0, 0.2033], ["As", "3a", 0, 0, 0.7786], ["I", "9b", 0.0286, 0.6143, 0.5394], ["I", "9b", 0.0963, 0.3599, 0.3772]]}}, "values": {"formation_energy_eV_per_atom": -0.772, "energy_above_hull_meV_per_atom": 39, "cohesive_energy_eV_per_atom": 2.45, "band_gap_eV": 2.07, "gap_is_direct": false, "least_direct_gap_eV": 2.19, "density_g_per_cm3": 4.41, "volume_Å3_per_atom": 38.54, "magnetic_order": "none", "formation_energy_with_spin_orbit_eV_per_atom": -0.761, "band_gap_with_spin_orbit_eV": 1.91, "least_direct_gap_with_spin_orbit_eV": 1.98, "dimensions_of_bonding": 3, "is_polar": true, "nearest_neighbours_Å": {"Ag–I": 2.75, "As–I": 2.76, "K–I": 3.46}, "neighbours": {"K1": "6 I (3 at 3.50 and 3 at 3.67 Å)", "K2": "6 I (3 at 3.46 and 3 at 3.71 Å)", "Ag": "3 I at 2.75 Å [AgI₃ trigonal plane]", "As": "6 I (3 at 2.76 and 3 at 3.02 Å) [AsI₆ octahedron, angles 84 to 95°]", "I1": "1 Ag at 2.75 Å, 1 As at 3.02 Å (Ag–I–As 134°) and 2 K at 3.46 and 3.67 Å", "I2": "1 As at 2.76 Å and 2 K at 3.50 and 3.71 Å"}, "shortest_distances_of_other_pairs_Å": {"K–Ag": 3.93}, "lowest_mixture_of_other_formulas": [{"formula": "K2AgI3", "space_group": "Pnma", "share_of_atoms": 0.6, "formation_energy_eV_per_atom": -1.221, "structure_is_from": "the Materials Project"}, {"formula": "AsI3", "space_group": "R-3", "share_of_atoms": 0.4, "formation_energy_eV_per_atom": -0.198, "structure_is_from": "the Materials Project"}], "energy_above_that_mixture_meV_per_atom": 39}, "notes_on_the_results": {"notes": ["The crystal's relaxation moved far from the starting structure.", "Through its 3 I, Ag shares corners with 3 As. Through its 6 I, As shares corners with 3 Ag. That count leaves out K.", "No moments survive from a start with parallel spins.", "The band gap is indirect, from a point near k = (0.2, 0.27, 1.31) to the zone-boundary point k = (0, 0, 1.5). The least direct gap lies at the zone-boundary point k = (0, 0, 1.5). Here k is in the reciprocal axes of the conventional cell."], "on_the_method": {"known_error": "On compounds with a large volume per atom in our tests, it missed measured formation enthalpies by 0.06 eV per atom and volumes by 1.7% on average. Its competing phases and elements may have used any of our builds. Put on one zero, their energies agreed within 0.13 meV per atom in nine of ten, but about one magnetic run in fifty ended in another state."}}, "run_times": {"relaxation_and_ground_state": ["The learned potential PET-MAD, first guess at the structure, which DFT may not use (10 atoms): 15 s on 4 vCPUs (AMD EPYC).", "Our DFT code, r²SCAN+rVV10 single point, 2 runs (10 atoms): 10 s (16 k-points) and 22 s (3×3×3 k-mesh, spin-polarised) on 4 vCPUs (Intel Xeon).", "Our DFT code, r²SCAN+rVV10 relaxation, 2 runs (10 atoms): 11 s (5×5×5 k-mesh, 2 steps) and 18 s (3×3×3 k-mesh, 9 steps) on 16 vCPUs (Intel Xeon).", "Our DFT code, r²SCAN+rVV10 relaxation (10 atoms, 3×3×3 k-mesh, 2 steps): 17 s on 4 vCPUs (Intel Xeon).", "Our DFT code, r²SCAN+rVV10 single point with band energies, 3 runs (10 atoms, 3×3×3 k-mesh): from 11 s (bands at 43 k-points) to 17 s (bands at 63 k-points) on 16 vCPUs (Intel Xeon), summing to 42 s.", "Our DFT code, r²SCAN+rVV10+SOC single point with band energies, 2 runs (10 atoms, 16 k-points): 16 s (bands at 9 k-points) and 23 s (with a search for the band edges over many further k-points) on 16 vCPUs (Intel Xeon).", "Together these used 34 vCPU-minutes."]}}